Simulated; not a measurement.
{"formula": "Mo4GaSiC2", "space_group": "P-6m2", "property": "electric field gradients and quadrupole couplings", "method": {"name": "r²SCAN", "program": "dft", "known_error": "In our tests on 74 crystals, 83 quadrupole couplings of various elements lay typically 10% from the measured ones, and within 25% four times in five, though small ones can be far off."}, "notes": ["The gradients are for atoms at rest. Vzz is the tensor's principal value of largest size. A coupling is the size of eQVzz/h, for the isotope's tabulated quadrupole moment Q (Stone, IAEA, INDC(NDS)-0833, 2021). A site's number counts its element's sites in the structure's order."], "values": {"sites": {"Mo1": {"Vzz_1e21_V_per_m2": 0.61, "asymmetry": 0.0, "isotope": "95Mo", "quadrupole_coupling_size_MHz": 0.324, "highest_NQR_line_MHz": 0.097}, "Mo2": {"Vzz_1e21_V_per_m2": 1.55, "asymmetry": 0.0, "isotope": "95Mo", "quadrupole_coupling_size_MHz": 0.822, "highest_NQR_line_MHz": 0.247}, "Ga": {"Vzz_1e21_V_per_m2": -13.2, "asymmetry": 0.0, "Vzz_axis": "along c", "isotope": "69Ga", "quadrupole_coupling_size_MHz": 54.4, "highest_NQR_line_MHz": 27.2}, "Si": {"Vzz_1e21_V_per_m2": -5.32, "asymmetry": 0.0}, "C": {"Vzz_1e21_V_per_m2": 0.29, "asymmetry": 0.0}}}, "structure": {"cell": {"a": 3.093, "c": 12.607}, "sites": [["Mo", "2g", 0, 0, 0.351], ["Mo", "2h", "1/3", "2/3", 0.169], ["Ga", "1a", 0, 0, 0], ["Si", "1d", "1/3", "2/3", 0.5], ["C", "2i", "2/3", "1/3", 0.2564]], "relaxed_in": "r²SCAN", "starting_structure": "a calculated one from the Open Quantum Materials Database"}, "ground_state": {"method": "r²SCAN", "program": "dft", "energy_above_hull_meV_per_atom": 120, "magnetic_order": "none"}, "notes_on_the_results": {"notes": ["By Löwdin's projections, Ga's p orbital along the axis of Vzz holds 0.95 electrons, and the two across it 0.62 each on average. These counts move charge from anions to cations, so they compare only between sites with like neighbours, and to about 0.03 electron. In our tests such counts followed large changes of a gradient, but not always those of about 10%.", "At Mo1, Mo2, Si and C, a coarser mesh of k-points may change the gradient by up to a quarter, or by 0.04 × 10²¹ V/m² where it is small."]}, "run_times": {"this_property": ["r²SCAN single point with electric field gradients (8 atoms, 4,732 k-points): 13 s on 16 vCPUs (Intel Xeon).", "r²SCAN single point with electric field gradients (8 atoms, 2,205 k-points): 32 s on 4 vCPUs (Intel Xeon).", "r²SCAN single point (8 atoms, 1,024 k-points): 26 s on 4 vCPUs (Intel Xeon).", "Together these used 7.3 vCPU-minutes."]}}